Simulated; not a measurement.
{"title": "A matched pair for the selective deposition of Mo: Mo(CO)₆, with aniline as the inhibitor, on Mo(110) and on Si₃N₄", "precursor": "Mo(CO)₆ [hexacarbonylmolybdenum]", "inhibitor": "aniline", "co-reactant": "H₂ [hydrogen]", "series": ["Selective deposition: each precursor, after aniline, on two surfaces. The first is bare Mo(110), and the second is amorphous Si₃N₄ with 4.3 NH₂ and 4.3 NH per nm²", "Selective deposition: Mo(CO)₆ [hexacarbonylmolybdenum], after each inhibitor, on two surfaces. The first is bare Mo(110), and the second is amorphous Si₃N₄ with 4.3 NH₂ and 4.3 NH per nm²"], "method": "Plane-wave PAW DFT, on periodic slabs. Learned potentials quenched any glass and proposed the poses and paths, and r²SCAN+rVV10 refined the lowest, so it gives the structures, bond lengths and charges. The other functionals' energies are single points on those structures, with hybrids only where the slab has a gap. A lower pose or path may exist, and only a few sorts of first reaction were searched. On a layer those were up to three sorts at what is left of the surface, and one attack on the inhibitor.", "known_errors": "Such calculations failed our test of whether they predict a measured selectivity. A kinetic rule, which we fixed beforehand, turned their energies into a call of growth on one surface, on the other, or with no selectivity. It was right for 22 of 50 published cases (44%), where always saying “no selectivity” is right for 25. Of the 25 selective cases it got 6 and had 3 backwards, and it called 9 of the other 25 selective. Where all the functionals agreed it was right for 19 of 38. On 24 further cases it got 11, as does that same guess. This tests the slabs, the energies and that rule together, and says nothing of any one energy's accuracy. The simpler comparisons of rates that are given here weren't tested themselves, and neither they nor the methods' agreement should be read as a forecast of whether or where a film grows. Each surface is one small, ideal patch, which is taken to stay as it is. A rate is that of the most reactive site that was found, however scarce, so a face with few such sites can seem as reactive as one with many. Steps, grain boundaries, dirt, later reactions, the precursor's decomposition in the gas and the growth of nuclei are left out, so a ratio of first steps' rates isn't a film's selectivity. This method's transition states missed our check against measurements: r²SCAN+rVV10 put 18 of 19, mostly of small molecules on silicon and metals, lower against the gas than experiments do, and was off by 0.38 eV on average (76% of their mean size, or 3.7 decades in a rate at 250 °C), and rev-vdW-DF2 by 0.30 eV (59%). A second check judged r²SCAN+rVV10's mean errors by pass marks that we fixed beforehand. Its measurements are mostly of small molecules, and its desorptions mostly of weakly bound ones, near 200 K. The 55 free-energy barriers to desorption from metals were 22% off, mostly too high, which passes, but is no better than guessing one value for all (rev-vdW-DF2 was 30% off, mostly too low, and misses). Without Au and Ag r²SCAN+rVV10's error is 32%, which would miss. The 31 on bare oxides and graphite were 18% off, which passes (rev-vdW-DF2 was 29% off, and misses). The 20 prefactors of desorption were 1.5 decades off, mostly too high, which only just passes, but is no better than guessing one value for all. The 16 free-energy barriers to a first reaction on metals were 26% off, mostly too low, which misses (rev-vdW-DF2 was 26% off, mostly too low, and misses). The 14 free-energy barriers to a layer's decomposition on metals were 51% off, mostly too high, which misses, and is no better than guessing one value for all (rev-vdW-DF2 was 50% off, and misses). The worst was four times too high, in a perfect layer that left its fragments no free site, and 3 more layers gave no value. The 10 chances that a precursor reacts at a collision were 4.2 decades off, too high in 8, which misses, and is no better than guessing one value for all (rev-vdW-DF2 was 4.0 decades off, too high in 8, and misses). About half of those references are our estimates from the dose that saturates a face, whereas the calculation is for its best site. The 12 chances that H₂ or CH₄ reacts at a collision with a metal were 1.6 decades off, too high in 12, which passes (rev-vdW-DF2 was 1.0 decades off, too high in 10, and passes). The 43 full layers' densities were 27% off, which misses. On metals the outcome was right for 42 of 43 molecules that react on heating, and 18 of 27 that leave whole, which misses. Another 5 of its slowest cases hadn't ended. No rate was checked for a precursor of Mo, Ru or Hf, on a native oxide, or for any precursor on a layer. The Si₃N₄ slab isn't in its lowest form. The values here count from the slab as it was prepared, unless they say otherwise.", "definitions": "Energies are electronic ones, in eV, with no zero-point term. A binding energy, a top and a reaction energy count from the surface and the molecule apart, and are negative where they lie lower. A reaction's top is its highest saddle, or what stands in for one, and its products may lie higher still. Its barrier is that top above the whole molecule's bound state, as it's given. No barrier was searched between that state and the gas or a path's start, so the desorption barrier is taken as the binding's size. A reaction's values are those of the site where its path was followed, and its product may lie lower at another. A table of the fastest reaction's rates takes each method's own fastest at each temperature. But on a layer each reaction's way in from the gas was followed too, and gives the top where it's the harder step. A layer's loss counts from the intact layer, with any co-reactant apart. It's that of one of the better-held molecules, so a weaker one may go sooner, and the last ones later. A method that has no value for it is given r²SCAN+rVV10's in the fates. Those and the uptakes are a freshly dosed layer's, before any co-reactant. A star marks what is bound to the surface, and ·H a molecule or ligand that has taken up a hydrogen.", "rates": {"about": "Rates are by transition-state theory, from each named method's energies on r²SCAN+rVV10's structures, with a value for each temperature. The spread is the range of the methods' logarithms. rev-vdW-DF2 and optB88-vdW are close kin, so their agreement shows little. Gases are ideal, with their translation, rigid rotation, symmetry number and spin. Calculated vibrations are r²SCAN+rVV10's harmonic ones, of the whole molecule and of the surface's light atoms that it engages. A small imaginary one counts as real, and any under 50 cm⁻¹ is raised to that. Estimated vibrations come from a rule of ours, which turns a gas's rigid motions into soft vibrations and is fitted to calculated ones, so their prefactors are only typical ones. On 919 calculated states, most of them outside that fit, it misses the free energy's thermal part by 12% on average (about 13-fold in a rate at 280 °C), and by far more with bulky ligands, so it's shifted to match a like calculated state where there is one. For a bulky precursor that is bonded or reacting on an insulator's layer, that shift instead comes from fits of ours to how tightly its structure is held, made on about 4,000 calculated states. With each face left out in turn, they miss those states' thermal part by 5% on average (about threefold in a rate at 250 °C). They're less sure in the most crowded states, and at a top that is no saddle. On a conductor's layer the same fits are used, and are less sure, since they were made on insulators. They're corrected there by half of their mean miss on the clean face, for that precursor or else for others. Every site is taken to cover 0.2 nm², to match the calculated one, to ignore its neighbours and to trap each molecule that strikes it while it's empty. Desorption follows from that by detailed balance. “At once” marks a constant over kT/h, about 10¹³ s⁻¹, where this theory fails and no spread is given. A reaction's rate is how fast an unreacted site is converted for good, if that were its only reaction. A product can fall back until its by-product leaves, or until a further step uses it up, which is assumed to take a second. Only the time that a site spends unreacted is counted, so a rate can exceed that step's. A reaction with no barrier, whose product lies below the bound molecule, is taken straight from the gas, with no wait as that molecule, so its rate is an upper limit. A layer's group that leaves as a molecule counts as lost only once it's in the gas. An H atom that splits off an arriving molecule on a metal is assumed not to return. The rate includes the wait for a molecule, so it can't exceed the collisions, and methods that all reach that limit may still differ on the barrier. Tunnelling, other conformers and a weakly bound molecule's free gliding are left out, so the spread isn't the whole error. These are single steps on an ideal face, and not rates of growth.", "celsius": [150, 250, 350], "pressures_Pa": {"precursor": 10, "inhibitor": 100, "co-reactant": 100}}, "surfaces": {"Mo(110)": {"is": "bare Mo(110)", "work_function_eV": {"r²SCAN+rVV10": 4.74}}, "Si₃N₄": {"is": "amorphous Si₃N₄ with 4.3 NH₂ and 4.3 NH per nm²", "note": "This is one patch of 1.2 nm² of one glass, whose sites differ from each other and from other patches'. Its top has tetrahedra that share an edge, which may be unusually reactive.", "slab's_band_edges_from_the_vacuum_eV": {"r²SCAN+rVV10": {"highest_filled": -4.53, "lowest_empty": -0.76}, "HSE06-D3(BJ)": {"highest_filled": -5.15, "lowest_empty": -0.75}}}}, "precursor_on_the_clean_surfaces": {"Mo(110)": {"cell": "1.12 nm², 64 atoms before the gas, 3×3 k-points and 540 eV", "doubts": ["Some of these results are doubtful; see the notes after them."], "whole_molecule": {"held_by": "9 bonds between its C and the face's Mo, 4 bonds between its Mo and the face's Mo and 5 bonds between its O and the face's Mo", "shortest_distances_Å": {"its C to the face's Mo": 2.02, "its Mo to the face's Mo": 2.69, "its O to the face's Mo": 2.12}, "its_most_stretched_bond": "Mo–C, by 22%", "bader_charge_of_the_bound_molecule_e": -3.18, "binding_energy_eV": {"r²SCAN+rVV10": -5.35, "rev-vdW-DF2": -4.77, "optB88-vdW": -4.51, "spread": "0.84 eV (16%)"}, "vibrations": "calculated", "desorption": {"log10_prefactor_per_second_at_250_C": 20.0, "log10_rate_constant_per_second": {"r²SCAN+rVV10": [-44.3, -32.0, -23.7], "rev-vdW-DF2": [-37.4, -26.4, -19.0], "optB88-vdW": [-34.3, -23.9, -16.9], "spread": [10.0, 8.1, 6.8]}}}, "fastest_reaction_by_r²SCAN+rVV10_at_250_C": {"equation": "Mo(CO)₆ → Mo(CO)₅* + CO*", "doubts": ["Some of these results are doubtful; see the notes after them."], "sort": "scission of its Mo–CO bond", "lengths_at_its_top_Å": {"Mo–C, parting": 2.7}, "bader_charge_of_the_gas's_atoms_at_its_end_e": -3.06, "barrier_eV": {"r²SCAN+rVV10": 0.04, "rev-vdW-DF2": 0.15, "optB88-vdW": 0.19, "spread": "0.15 eV"}, "top_eV": {"r²SCAN+rVV10": -5.31, "rev-vdW-DF2": -4.62, "optB88-vdW": -4.32, "spread": "0.99 eV (19%)"}, "reaction_energy_eV": {"r²SCAN+rVV10": -5.92, "rev-vdW-DF2": -5.3, "optB88-vdW": -5.03, "spread": "0.89 eV (15%)"}, "vibrations": "calculated", "log10_prefactor_per_second_at_250_C": 12.5, "notes_on_the_results": {"doubts": ["One of its bonds parts where no saddle was located, so its saddle is that of another stage.", "Its reaction energy is that of a lower form of the product, to which no way was calculated."]}}, "log10_rate_of_the_fastest_reaction_per_site_per_second": {"r²SCAN+rVV10": [4.2, 4.1, 4.1], "rev-vdW-DF2": [4.2, 4.1, 4.1], "optB88-vdW": [4.2, 4.1, 4.1], "spread": [0.0, 0.0, 0.0]}, "notes_on_the_results": {"doubts": ["The bound molecule has a bond far longer than in the gas (Mo–C, by 22%), so it's only loosely called whole."]}}, "Si₃N₄": {"cell": "1.16 nm², 105 atoms before the gas, 1×1 k-points and 540 eV", "whole_molecule": {"held_by": "1 hydrogen bond between its O and the face's H", "shortest_distances_Å": {"its O to the face's H": 2.25}, "bader_charge_of_the_bound_molecule_e": -0.04, "binding_energy_eV": {"r²SCAN+rVV10": -0.55, "rev-vdW-DF2": -0.41, "optB88-vdW": -0.62, "HSE06-D3(BJ)": -0.67, "ωB97M-V": -0.6, "spread": "0.26 eV (47%)"}, "vibrations": "calculated", "desorption": {"log10_prefactor_per_second_at_250_C": 16.8, "log10_rate_constant_per_second": {"r²SCAN+rVV10": [11.6, 12.6, "at once"], "rev-vdW-DF2": ["at once", "at once", "at once"], "optB88-vdW": [10.7, 11.9, 12.7], "HSE06-D3(BJ)": [10.1, 11.4, 12.3], "ωB97M-V": [10.9, 12.1, 12.8]}}}, "fastest_reaction_by_r²SCAN+rVV10_at_250_C": {"equation": "Mo(CO)₆ → Mo(CO)₅* + CO", "sort": "loss of its CO to the gas", "lengths_at_its_top_Å": {"Mo–C, parting": 2.66, "Mo–N, forming": 2.89}, "barrier_eV": {"r²SCAN+rVV10": 1.09, "rev-vdW-DF2": 1.07, "optB88-vdW": 1.05, "HSE06-D3(BJ)": 1.16, "ωB97M-V": 1.17, "spread": "0.12 eV (11%)"}, "top_eV": {"r²SCAN+rVV10": 0.54, "rev-vdW-DF2": 0.66, "optB88-vdW": 0.43, "HSE06-D3(BJ)": 0.49, "ωB97M-V": 0.57, "spread": "0.23 eV (43%)"}, "reaction_energy_with_the_by_product_in_the_gas_eV": {"r²SCAN+rVV10": -0.04, "rev-vdW-DF2": 0.04, "optB88-vdW": -0.15, "HSE06-D3(BJ)": -0.2, "ωB97M-V": -0.19, "spread": "0.24 eV"}, "desorption_barrier_of_the_by_product_eV": {"r²SCAN+rVV10": 0.32, "rev-vdW-DF2": 0.29, "optB88-vdW": 0.37, "HSE06-D3(BJ)": 0.35, "ωB97M-V": 0.32, "spread": "0.08 eV (25%)"}, "vibrations": "calculated", "log10_prefactor_per_second_at_250_C": 12.6}, "log10_rate_of_the_fastest_reaction_per_site_per_second": {"r²SCAN+rVV10": [-7.6, -6.2, -5.2], "rev-vdW-DF2": [-9.0, -7.4, -6.2], "optB88-vdW": [-6.2, -5.1, -4.3], "HSE06-D3(BJ)": [-6.9, -5.7, -4.8], "ωB97M-V": [-7.9, -6.4, -5.4], "spread": [2.8, 2.3, 1.9]}, "other_reactions": [{"equation": "Mo(CO)₆ → MoC₆O₆(NH₂)*, with what it took from the face in brackets", "doubts": ["Some of these results are doubtful; see the notes after them."], "r²SCAN+rVV10": {"top_eV": 1.0, "reaction_energy_eV": -0.6}, "notes_on_the_results": {"doubts": ["Its reaction energy is that of a lower form of the product, to which no way was calculated."]}}]}}, "inhibitor_on_the_clean_surfaces": {"Mo(110)": {"cell": "1.12 nm², 64 atoms before the gas, 3×3 k-points and 510 eV", "whole_molecule": {"held_by": "10 bonds between its C and the face's Mo and 1 bond between its N and the face's Mo", "shortest_distances_Å": {"its C to the face's Mo": 2.2, "its N to the face's Mo": 2.3}, "its_most_stretched_bond": "C–C, by 5%", "bader_charge_of_the_bound_molecule_e": -0.97, "binding_energy_eV": {"r²SCAN+rVV10": -3.47, "rev-vdW-DF2": -3.16, "optB88-vdW": -2.94, "spread": "0.53 eV (15%)"}, "vibrations": "calculated", "desorption": {"log10_prefactor_per_second_at_250_C": 19.2, "log10_rate_constant_per_second": {"r²SCAN+rVV10": [-22.3, -14.3, -9.0], "rev-vdW-DF2": [-18.6, -11.3, -6.4], "optB88-vdW": [-16.0, -9.2, -4.7], "spread": [6.3, 5.1, 4.3]}}}, "fastest_reaction_by_r²SCAN+rVV10_at_250_C": {"equation": "aniline → NHPh* + H*, by N–H scission", "doubts": ["Some of these results are doubtful; see the notes after them."], "sort": "scission of its N–H bond", "lengths_at_its_top_Å": {"N–H, parting": 1.4}, "bader_charge_of_the_gas's_atoms_at_its_end_e": -1.69, "barrier_eV": {"r²SCAN+rVV10": 0.92, "rev-vdW-DF2": 0.9, "optB88-vdW": 0.92, "spread": "0.02 eV (2%)"}, "top_eV": {"r²SCAN+rVV10": -2.55, "rev-vdW-DF2": -2.26, "optB88-vdW": -2.02, "spread": "0.53 eV (21%)"}, "vibrations": "calculated", "log10_prefactor_per_second_at_250_C": 13.4, "notes_on_the_results": {"doubts": ["By r²SCAN+rVV10 at 250 °C its H could return within a second, so its rate holds only if that H is carried off.", "Its reaction energy is that of a lower form of the product, to which no way was calculated."]}}, "log10_rate_of_the_fastest_reaction_per_site_per_second": {"r²SCAN+rVV10": [4.4, 5.3, 5.3], "rev-vdW-DF2": [4.6, 5.3, 5.3], "optB88-vdW": [4.4, 5.3, 5.3], "spread": [0.2, 0.0, 0.0]}, "other_reactions": [{"equation": "aniline → C₆H₆N* + H*, by C–H scission", "r²SCAN+rVV10": {"top_eV": -2.53}}]}, "Si₃N₄": {"cell": "1.16 nm², 105 atoms before the gas, 1×1 k-points and 510 eV", "whole_molecule": {"held_by": "1 hydrogen bond between its H and the face's N", "shortest_distances_Å": {"its H to the face's N": 2.11}, "bader_charge_of_the_bound_molecule_e": -0.02, "binding_energy_eV": {"r²SCAN+rVV10": -0.89, "rev-vdW-DF2": -0.82, "optB88-vdW": -0.97, "HSE06-D3(BJ)": -0.98, "ωB97M-V": -0.91, "spread": "0.16 eV (18%)"}, "vibrations": "calculated", "desorption": {"log10_prefactor_per_second_at_250_C": 17.1, "log10_rate_constant_per_second": {"r²SCAN+rVV10": [7.8, 9.6, 10.8], "rev-vdW-DF2": [8.7, 10.3, 11.4], "optB88-vdW": [6.8, 8.8, 10.1], "HSE06-D3(BJ)": [6.8, 8.8, 10.1], "ωB97M-V": [7.6, 9.4, 10.7], "spread": [1.9, 1.5, 1.3]}}}, "fastest_reaction_by_r²SCAN+rVV10_at_250_C": {"equation": "aniline → NHPh* + H*, by N–H scission, opening one of the face's Si–N bonds", "sort": "scission of its N–H bond", "lengths_at_its_top_Å": {"N–H, parting": 1.36, "N–Si, parting": 1.89, "H–N, forming": 1.26, "N–Si, forming": 2.05}, "bader_charge_of_the_gas's_atoms_at_its_end_e": -0.46, "barrier_eV": {"r²SCAN+rVV10": 1.58, "rev-vdW-DF2": 1.53, "optB88-vdW": 1.59, "HSE06-D3(BJ)": 1.59, "ωB97M-V": 1.71, "spread": "0.18 eV (11%)"}, "top_eV": {"r²SCAN+rVV10": 0.69, "rev-vdW-DF2": 0.71, "optB88-vdW": 0.62, "HSE06-D3(BJ)": 0.61, "ωB97M-V": 0.8, "spread": "0.19 eV (28%)"}, "vibrations": "calculated", "log10_prefactor_per_second_at_250_C": 11.9}, "log10_rate_of_the_fastest_reaction_per_site_per_second": {"r²SCAN+rVV10": [-8.0, -6.9, -7.6], "rev-vdW-DF2": [-8.3, -7.6, -8.0], "optB88-vdW": [-7.1, -6.1, -6.9], "HSE06-D3(BJ)": [-7.1, -6.0, -6.8], "ωB97M-V": [-9.3, -7.6, -7.5], "spread": [2.2, 1.6, 1.2]}, "other_reactions": [{"equation": "NH₂* + aniline → NHPh* + NH₃", "r²SCAN+rVV10": {"top_eV": 0.96, "reaction_energy_with_the_by_product_in_the_gas_eV": -0.27}}]}}, "inhibitor_layers": {"Mo(110)": {"form": "a layer of C₆H₆N from aniline, held by N–Mo and C–Mo bonds (aniline → C₆H₆N* + ½ H₂)", "molecules_in_the_cell": 4, "molecules_per_nm2": 2.6, "height_Å": 2.8, "bonds_to_the_face": {"N–Mo": {"for_each_molecule": 2.2, "mean_Å": 2.29}, "C–Mo": {"for_each_molecule": 9.5, "mean_Å": 2.43}}, "share_of_the_face_hidden_from_above": 0.93, "widest_opening_from_above_Å": 1.1, "widest_opening_with_one_missing_Å": 4.7, "energy_of_adding_the_first_eV": {"r²SCAN+rVV10": -3.3, "rev-vdW-DF2": -3.06, "optB88-vdW": -2.84, "spread": "0.46 eV (14%)"}, "loss_by_H₂": {"equation": "C₆H₆N* + H₂ → aniline + H*", "doubts": ["Some of these results are doubtful; see the notes after them."], "top_eV": {"r²SCAN+rVV10": 1.12, "rev-vdW-DF2": 1.14, "optB88-vdW": 1.23, "spread": "0.11 eV (10%)"}, "note": "In r²SCAN+rVV10 its top is crossed far faster than this, and the rate is set by the escape of what leaves.", "reaction_energy_with_the_by_product_adsorbed_eV": {"r²SCAN+rVV10": -0.27, "rev-vdW-DF2": -0.11, "optB88-vdW": -0.04, "spread": "0.23 eV (85%)"}, "reaction_energy_with_the_by_product_in_the_gas_eV": {"r²SCAN+rVV10": 2.42, "rev-vdW-DF2": 2.2, "optB88-vdW": 2.02, "spread": "0.40 eV (17%)"}, "the_same_with_the_product_settled_to_a_lower_form_which_the_rates_do_not_use_eV": {"r²SCAN+rVV10": 2.03, "rev-vdW-DF2": 1.83, "optB88-vdW": 1.66, "spread": "0.37 eV (18%)"}, "vibrations": "calculated", "notes_on_the_results": {"doubts": ["A stretch of its way has no located saddle, and a higher one may lie there.", "One of its bonds parts where no saddle was located, so its saddle is that of another stage.", "The layer is crowded, in that its weakest molecule gains 0.5 eV less than a lone one in r²SCAN+rVV10. Any one molecule's loss can relieve that, so a fast loss may only thin the layer."]}}}, "Si₃N₄": {"no_layer": "No layer was built, since by r²SCAN+rVV10 the whole molecule leaves within a second even at 100 °C, and no reaction that was found would leave a lasting product within an hour at 1 kPa and up to 400 °C."}}, "precursor_on_a_full_layer": {"Mo(110)": {"cell": "1.54 nm², with 140 atoms in the slab and its layer, 2×2 k-points and a cutoff of 540 eV", "not_searched": ["No attack on the inhibitor was searched, since none of the usual sorts suits it and this precursor."], "whole_molecule": {"held_by": "no bond or hydrogen bond, going by distances", "shortest_distances_Å": {"its O to an inhibitor's H": 2.33}, "height_of_its_Mo_above_the_undisturbed_layer's_highest_heavy_atom_Å": 4.3, "bader_charge_of_the_bound_molecule_e": -0.05, "binding_energy_eV": {"r²SCAN+rVV10": -0.53, "rev-vdW-DF2": -0.42, "optB88-vdW": -0.6, "spread": "0.18 eV (34%)"}, "vibrations": "estimated", "desorption": {"log10_prefactor_per_second_at_250_C": 16.4, "log10_rate_constant_per_second": {"r²SCAN+rVV10": [11.4, 12.4, 13.0], "rev-vdW-DF2": [12.7, "at once", "at once"], "optB88-vdW": [10.7, 11.8, 12.5], "spread": [2.0, null, null]}}}, "fastest_reaction_by_r²SCAN+rVV10_at_250_C": {"equation": "Mo(CO)₆ → Mo(CO)₅* + CO*", "sort": "scission of its Mo–CO bond", "lengths_at_its_top_Å": {"Mo–C, parting": 3.17}, "barrier_eV": {"r²SCAN+rVV10": 1.36, "rev-vdW-DF2": 1.47, "optB88-vdW": 1.54, "spread": "0.18 eV (13%)"}, "top_eV": {"r²SCAN+rVV10": 0.83, "rev-vdW-DF2": 1.05, "optB88-vdW": 0.94, "spread": "0.22 eV (27%)"}, "reaction_energy_eV": {"r²SCAN+rVV10": -0.76, "rev-vdW-DF2": -0.45, "optB88-vdW": -0.62, "spread": "0.31 eV (41%)"}, "vibrations": "estimated", "log10_prefactor_per_second_at_250_C": 10.7}, "log10_rate_of_the_fastest_reaction_per_site_per_second": {"r²SCAN+rVV10": [-11.7, -9.8, -8.6], "rev-vdW-DF2": [-14.3, -11.9, -10.6], "optB88-vdW": [-13.0, -10.9, -9.6], "spread": [2.6, 2.1, 2.0]}}}, "precursor_on_a_layer_with_one_molecule_missing": {"Mo(110)": {"cell": "1.54 nm², with 127 atoms in the slab and its layer, 2×2 k-points and a cutoff of 540 eV", "not_searched": ["No further reaction was searched, since in the learned potential the precursor reacts freely with the face itself.", "The products of scission of its Mo–CO bond didn't keep their bonds as DFT relaxed them."], "whole_molecule": {"held_by": "bonding of its O to the face's Mo", "shortest_distances_Å": {"its O to the face's Mo": 2.25}, "height_of_its_Mo_above_the_undisturbed_layer's_highest_heavy_atom_Å": 2.7, "bader_charge_of_the_bound_molecule_e": -0.29, "binding_energy_eV": {"r²SCAN+rVV10": -0.65, "rev-vdW-DF2": -0.48, "optB88-vdW": -0.67, "spread": "0.19 eV (29%)"}, "vibrations": "estimated", "desorption": {"log10_prefactor_per_second_at_250_C": 17.0, "log10_rate_constant_per_second": {"r²SCAN+rVV10": [9.6, 11.1, 12.0], "rev-vdW-DF2": [11.7, 12.8, "at once"], "optB88-vdW": [9.4, 10.9, 11.9], "spread": [2.3, 1.9, null]}}}, "fastest_reaction_by_r²SCAN+rVV10_at_250_C": {"equation": "Mo(CO)₆ → its products* (Mo–C parted)", "doubts": ["Some of these results are doubtful; see the notes after them."], "sort": "the reaction of a pose as DFT relaxed it", "reaction_energy_eV": {"r²SCAN+rVV10": -5.25, "rev-vdW-DF2": -4.62, "optB88-vdW": -4.48, "spread": "0.77 eV (15%)"}, "vibrations": "estimated", "notes_on_the_results": {"doubts": ["No barrier was found on the path to its product, so its rate is an upper limit.", "That nothing hinders its way from the gas is the learned potential's finding alone."]}}, "log10_rate_of_the_fastest_reaction_per_site_per_second": {"r²SCAN+rVV10": [4.2, 4.2, 4.1], "rev-vdW-DF2": [4.2, 4.2, 4.1], "optB88-vdW": [4.2, 4.2, 4.1], "spread": [0.0, 0.0, 0.0]}}}, "comparison": {"about": "These are calculated steps on ideal slabs, and no forecast of whether or where a film grows, even where the methods agree. A rule that we built on such steps called 22 of 50 published cases of selective deposition rightly (44%), where always saying “no selectivity” gets 25. What follows comes from the same states as the rates above. The precursor's uptake is how often an empty site gains it for at least a second. Where the bound molecule stays that long, every collision is assumed to count, less any that a calculated saddle before that state turns back. Otherwise it's the collisions times the chance of its likeliest reaction that leaves its central atom there. It has a range where a product can fall back or carry that atom off, or where the whole molecule, if it ignored its neighbours, would fill most sites but leaves within a second, as the further step that uses that state up takes a second or no time. Where r²SCAN+rVV10 has a by-product leave within that second, its calculated exit is the further step, and gives no range. By our own criterion the inhibitor stays where a lone molecule takes the layer's form within 100 s at 100 Pa, and then can't return to the gas within a second. A form that loses an H to a metal, or an acidic one to a bare metallic nitride's N or a metal's adsorbed O (whose hop to the metal is assumed), stays instead unless it's over 0.2 eV uphill in free energy, with that H adsorbed or gone as H₂ at 0.1 Pa, and always where we lack the H's energy. The layer is then taken to be complete, unless heat removes one of its molecules, or takes one over the top of a scission on a metal (other than a β hydrogen's), within a second, which may only thin it, and the precursor then has no rate. Nor has it where a form that wouldn't last crosses such a top, or loses one of two fragments other than H, sooner than it returns to the gas. Otherwise, where no form stays the surface is taken to be clean, though a few molecules may still break there, and where only another form does, whose layer wasn't calculated, the precursor has no rate. A layer is full by our own cut-off on what a further molecule gains, and a missing molecule's site is as it was before the inhibitor came. Further bonds, cross-links and reactions of a molecule's leftover ligands are left out, and only a few sorts of loss were searched. A form that has given off a by-product is assumed not to return, though on a hydroxylated oxide it might, by taking a neighbouring OH's proton.", "the_inhibitor's_fate": {"Mo(110)": {"note": "These leave out its decomposition, which has no calculated rate.", "r²SCAN+rVV10": ["stays unless it decomposes", "stays unless it decomposes", "stays unless it decomposes"], "rev-vdW-DF2": ["stays unless it decomposes", "stays unless it decomposes", "stays unless it decomposes"], "optB88-vdW": ["stays unless it decomposes", "stays unless it decomposes", "stays unless it decomposes"]}, "Si₃N₄": {"r²SCAN+rVV10": ["reacts too slowly to stay", "reacts too slowly to stay", "reacts too slowly to stay"], "rev-vdW-DF2": ["reacts too slowly to stay", "reacts too slowly to stay", "reacts too slowly to stay"], "optB88-vdW": ["reacts too slowly to stay", "reacts too slowly to stay", "reacts too slowly to stay"], "HSE06-D3(BJ)": ["reacts too slowly to stay", "reacts too slowly to stay", "reacts too slowly to stay"], "ωB97M-V": ["reacts too slowly to stay", "reacts too slowly to stay", "reacts too slowly to stay"]}}, "log10_of_the_precursor's_uptake_on_Mo(110)_over_that_on_Si₃N₄": {"without the inhibitor": {"r²SCAN+rVV10": [11.8, 10.3, 9.3], "rev-vdW-DF2": [13.2, 11.5, 10.3], "optB88-vdW": [10.4, 9.2, 8.4], "spread": [2.8, 2.3, 1.9]}}, "at_250_C": {"the inhibitor": "By r²SCAN+rVV10, on Mo(110) the inhibitor stays unless it decomposes, and on Si₃N₄ it reacts too slowly to stay. On Mo(110) no rate is given for the layer's loss by heat. The film's own surface is like Mo(110), so in this model further doses of the inhibitor would fare on the film as they do there.", "without the inhibitor": "By r²SCAN+rVV10, on Mo(110) the precursor binds by 5.4 eV and stays, and is assumed to be taken up at every collision, which is an upper limit, as any barrier on its way in is left out. On Mo(110) its bound state already has a bond far longer than in the gas, and so is partly reacted. On Si₃N₄ the precursor is taken up by reacting (Mo(CO)₆ → Mo(CO)₅* + CO), at about 10^-6 s⁻¹. Its calculated uptake is at least tenfold faster on Mo(110) by all 3 methods."}}, "run_times": {"about": "Measured hours of all the calculations that this pair draws on, most of which other records share. A card is a GPU.", "programs": ["dft", "dft", "PET-MAD-S 1.6.0", "simple-dftd3 1.7"], "r²SCAN+rVV10": {"core_hours": 749.83, "card_hours": 0.94}, "rev-vdW-DF2": {"core_hours": 101.66}, "optB88-vdW": {"core_hours": 96.05}, "HSE06-D3(BJ)": {"core_hours": 0.14, "card_hours": 0.09}, "ωB97M-V": {"core_hours": 0.34, "card_hours": 0.16}, "searches, and other runs": {"core_hours": 312.37, "card_hours": 0.18}}}